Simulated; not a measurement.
{"formula": "MgCdTe2", "space_group": "Amm2", "property": "refractive index and optical absorption", "method": {"name": "r²SCAN+rVV10 by independent particles, moved to HSE06's gap, without excitons, local fields, phonons or spin–orbit coupling", "program": "dft", "known_error": "In our tests on 54 crystals with direct gaps over 1.2 eV, it missed the refractive index measured below the gap by 3% on average, while Abbe numbers were about a quarter too high, and absorption near the edge was often only half the measured."}, "notes": ["If p, d or f levels of Te form a band edge, spin–orbit coupling mixes them, which can shrink the spread between polarisations.", "The onsets share the error of HSE06's gap. In our tests on 150 semiconductors to which it gave 1 to 4 eV, HSE06 missed the measured gap by 0.3 eV on average, and was up to about 1 eV too narrow in ionic ones.", "The remaining notes are on the crystal's structure and ground state.", "The gap in r²SCAN+rVV10 is typically 20 to 30% too narrow, by our tests.", "With spin–orbit coupling a gap in r²SCAN+rVV10 is usually too narrow, so it needn't be nearer the real one than the gap without."], "caution": "Some of these results are doubtful; see the notes after them.", "values": {"refractive_index_at_long_wavelengths": 2.48, "electronic_permittivity": 6.16, "refractive_index_at_589_nm": 2.72, "refractive_index_at_589_nm_by_polarisation": {"along a": 2.74, "along b": 2.73, "along c": 2.7}, "birefringence_at_long_wavelengths": 0.033, "birefringence_at_589_nm": 0.038, "abbe_number": null, "onset_of_direct_absorption_at_1_per_μm_eV": 2.36, "onset_above_band_gap_eV": 0.12, "onset_of_direct_absorption_at_10_per_μm_eV": 3.31, "direct_absorption_at_589_nm_per_μm": 0, "efficiency_of_an_ideal_solar_cell_0.5_μm_thick_by_direct_absorption_percent": 14.8}, "structure": {"cell": {"a": 4.646, "b": 9.172, "c": 12.755}, "sites": [["Mg", "2a", 0, 0, 0], ["Mg", "2a", 0, 0, 0.2619], ["Cd", "4e", 0.5, 0.246, 0.5106], ["Te", "2b", 0.5, 0, 0.3804], ["Te", "2b", 0.5, 0, 0.8739], ["Te", "4d", 0, 0.2512, 0.1382]], "relaxed_in": "r²SCAN+rVV10", "starting_structure": "a calculated one from the Alexandria database"}, "ground_state": {"method": "r²SCAN+rVV10", "program": "dft", "energy_above_hull_meV_per_atom": 71, "magnetic_order": "none"}, "notes_on_the_results": {"notes": ["Every transition is moved up by 0.37 eV, which makes the least direct gap 2.23 eV, as in HSE06. That is also its band gap.", "The transition across r²SCAN+rVV10's least direct gap, at Γ, is allowed: its Kane energy 2|p|²/m is 2.30 eV, as a mean over polarisations (0.00 along a, 6.9 along b and 0.00 along c). Another strong transition lies only 0.09 eV higher, and isn't counted.", "Some polarisation reaches 1 per μm at 2.27 eV, and at 2.43 eV all of them do, a spread of 0.16 eV. By axis, it is first reached at 2.43 eV along a, 2.27 eV along b and 2.36 eV along c.", "Up to 9 eV, the mean ε₂, smoothed, has peaks of 14 at 4.9 eV and 11 at 6.3 eV.", "The mean index rises by 0.2266 from 656 to 486 nm, for an Abbe number of 7.6, which doesn't count, since the crystal absorbs at or near those wavelengths.", "Sunlight (AM1.5G) offers 10.0 mA/cm² above the band gap of 2.23 eV, of which a film 500 nm thick on a mirror, with no reflection at its front, absorbs 8.3. With only the radiative loss of a perfect absorber with that gap, a film's efficiency would be 14.8%.", "Spin–orbit coupling, which is left out, narrows the least direct gap by 0.25 eV, and may move the onsets by as much. The absorption at 589 nm could then be much stronger.", "The remaining notes are on the crystal's structure and ground state.", "Another structure of this formula, one from the Materials Project in space group R3m, lies 68 meV per atom below the crystal."]}, "run_times": {"this_property": ["HSE06 single point with band energies (8 atoms, 45 k-points, bands at 3 k-points): 26 s on 16 vCPUs (AMD EPYC).", "r²SCAN+rVV10 single point with independent-particle optics, 2 runs (8 atoms, 54 k-points): 30 s (1 k-point for the optics, 17 empty bands) and 3.0 min (47 empty bands) on 4 vCPUs (AMD EPYC).", "Together these used 21 vCPU-minutes."]}}